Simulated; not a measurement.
{"formula": "CsTi(C2O4)2·5H2O", "space_group": "P2_1/m", "property": "magnetic ground state among collinear orders", "method": {"name": "r²SCAN+U+rVV10 (U = 1.4 eV on Ti)", "program": "dft", "known_error": "On oxides and halides with a U in our tests, it told rightly whether a magnet has a net moment or is an antiferromagnet in 158 of 184, missed measured ordered moments by 0.3 μB on average, and gave an order to 10 of 11 that really have none. Its competing phases and elements may have used one too. Put on one zero, their energies agreed within 0.13 meV per atom in nine of ten, but about one magnetic run in fifty ended in another state."}, "notes": ["The moments are spins alone, and a site's is that within a sphere whose radius is about 0.4 of its atom's shortest bond.", "A U can give moments to a compound with one d electron that really has none, as it does the metal SrVO₃, and VO₂, whose ions really pair."], "caution": "Some of these results are doubtful; see the notes after them.", "structure": {"cell": {"a": 6.222, "b": 11.469, "c": 7.958, "beta": 97.79}, "sites": [["Cs", "2e", 0.0597, 0.25, 0.2168], ["Ti", "2e", 0.3398, 0.25, 0.724], ["H", "4f", 0.0639, 0.678, 0.3724], ["H", "4f", 0.1898, 0.5308, 0.2332], ["H", "4f", 0.2416, 0.5049, 0.428], ["H", "4f", 0.3194, 0.679, 0.0602], ["H", "4f", 0.4649, 0.6817, 0.5553], ["C", "4f", 0.2708, 0.0316, 0.9077], ["C", "4f", 0.3405, 0.5102, 0.7405], ["O", "2e", 0.0191, 0.25, 0.61], ["O", "2e", 0.48, 0.25, 0.5021], ["O", "2e", 0.6447, 0.25, 0.8716], ["O", "4f", 0.1309, 0.5352, 0.341], ["O", "4f", 0.243, 0.5399, 0.0208], ["O", "4f", 0.248, 0.1407, 0.9168], ["O", "4f", 0.3622, 0.6155, 0.7142], ["O", "4f", 0.3708, 0.0729, 0.6404]], "relaxed_in": "r²SCAN+U+rVV10 (U = 1.4 eV on Ti)", "starting_structure": "a measured one from the Crystallography Open Database"}, "values": {"magnetic_order": "ferromagnetic", "kind_of_order_is_decided_in_this_method": false, "net_moment_μB_per_formula_unit": 1.0, "magnetisation_T": 0.041, "site_moments_μB": {"Ti": 0.72}}, "ground_state": {"method": "r²SCAN+U+rVV10", "program": "dft", "energy_above_hull_meV_per_atom": 39}, "notes_on_the_results": {"notes": ["The lowest orders that were compared lie within 1 meV per magnetic atom of each other, so in this method the crystal would order only below about 10 K, if at all, unless other pairs of spins couple more strongly.", "Its volume ends 6% smaller than in the measured structure from which it began. The calculation leaves out thermal and zero-point expansion.", "The magnetic order is undecided, since the lowest states are too close to rank with confidence. One of them has opposed spins and no net moment, and the values are for another.", "This is the lowest state found from 11 collinear starts. With the full k-points, and relaxed only where that promised a gain, the best other state, in which the share of Ti–Ti pairs that are opposed is none at 6.22 Å, all at 7.18 Å and all at 7.33 Å, lies within 0.1 meV per Ti of it. The gap depends on the order: in r²SCAN+U+rVV10 and on the same k-points, another state, with opposed spins and no net moment, has a gap that is 0.08 eV wider.", "The electrons with a U may settle in several states, and this is the lowest that a search found in this cell."]}}